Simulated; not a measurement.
{"formula": "Hf4CoSi", "space_group": "P4/mcc", "property": "a calculation that gave no result", "of": {"calculation": "magnetocrystalline anisotropy", "settings": {"functional": "r2SCAN", "self-consistent": false}}, "method": {"name": "magnetocrystalline anisotropy, for the crystal as relaxed in r²SCAN", "program": "dft"}, "notes": ["The remaining notes are on the crystal's structure and ground state.", "r²SCAN puts the magnetic metals Cr, Fe and Co too low in energy beside many of their compounds, so one that has been made can seem unstable, most of all where that element is among its competing phases."], "caution": "The crystal's structure or ground state is in some doubt; see the notes after the results.", "structure": {"cell": {"a": 6.431, "c": 5.29}, "sites": [["Hf", "8m", 0.1547, 0.328, 0], ["Co", "2a", 0, 0, 0.25], ["Si", "2c", 0.5, 0.5, 0.25]], "relaxed_in": "r²SCAN", "starting_structure": "a calculated one from the Alexandria database"}, "ground_state": {"method": "r²SCAN", "program": "dft", "energy_above_hull_meV_per_atom": 83, "magnetic_order": "antiferromagnetic", "kind_of_order_is_decided_in_this_method": false}, "notes_on_the_results": {"notes": ["The anisotropy is not settled, since the spins' response to spin–orbit coupling could not be solved.", "The remaining notes are on the crystal's structure and ground state.", "The magnetic order is undecided, since the lowest states are too close to rank with confidence. DFT often gives a metal weak moments that the real one lacks, so this one's may not be real."]}, "run_times": {"this_calculation": ["r²SCAN single point with force-theorem magnetic anisotropy, stopped by an error (24 atoms, 108 k-points, spin-polarised): 2.4 min on 16 vCPUs (Intel Xeon)."]}}